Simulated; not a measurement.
{"formula": "Ni4B3", "space_group": "C2/c", "property": "dilute substitutional solute", "of": {"solute": "La", "on_the_site_of": "Ni"}, "method": {"name": "r²SCAN supercell, relaxed in a fixed cell and corrected for its strain", "program": "dft", "known_error": "In pure non-magnetic metals, plain r²SCAN missed 22 measured heats of solution by 0.13 eV on average and up to 0.5, 32 changes of volume by 0.6 Å³ and up to 3.8, with transition metals' the worst, and 18 bindings with a vacancy by 0.07 eV and up to 0.2, and all three heats at saturation were 0.3 to 0.7 eV too high; no compound was checked."}, "notes": ["One atom of La took the place of one of Ni in a supercell of 84 atoms that repeats every 9.3 Å, and the atoms were relaxed in the fixed cell. Each of two unlike sites was calculated.", "An element's sites are numbered in the order in which the structure lists them."], "values": {"replaces": "Ni", "site": ["Ni", "8f", 0.207, 0.4288, 0.7914], "heat_of_solution_from_its_element_eV": 2.46, "chemical_potential_of_the_replaced_atom_for_that_heat_from_its_element_eV": -0.48, "heat_of_solution_at_saturation_eV": 5.66, "change_of_volume_Å3_per_solute_atom": 18.1}, "structure": {"cell": {"a": 6.302, "b": 4.856, "c": 7.796, "beta": 101.69}, "sites": [["Ni", "8f", 0.0455, 0.2478, 0.4959], ["Ni", "8f", 0.207, 0.4288, 0.7914], ["B", "4e", 0, 0.919, 0.25], ["B", "8f", 0.2353, 0.0759, 0.9399]], "relaxed_in": "r²SCAN", "starting_structure": "a measured one from the Crystallography Open Database"}, "ground_state": {"method": "r²SCAN", "program": "dft", "energy_above_hull_meV_per_atom": 0, "magnetic_order": "none"}, "notes_on_the_results": {"notes": ["Its heat of solution on Ni2 is 2.46 eV, counted from double hcp La (space group P6_3/mmc). That is for the growth of the host that favours the solute most, with a chemical potential, counted from the element at 0 K, of −0.48 eV for Ni, in equilibrium with solid NiB from the Materials Project. The heat would be 4.07 eV on Ni1. At saturation the heat on Ni2 is 5.66 eV, with chemical potentials, counted from the elements at 0 K, of −3.03 eV for La and −0.32 eV for Ni, in equilibrium with solid Ni₂B from the Materials Project and solid LaB₆ from the Materials Project. The higher the heat at saturation, the less dissolves there. The other elements' sites weren't calculated, and may be cheaper.", "With the La on Ni2, relaxing moves the nearest atoms: 5 B by up to 1.04 Å outwards. The La ends 0.91 Å off the site, and as nearest neighbours has 6 Ni at 2.50 to 2.94 Å and 8 B at 2.52 to 2.97 Å. By the cell's stress and the host's bulk modulus, each atom of La would swell the crystal by 18.1 Å³, or 217% of a mean atom's volume. For the fixed cell's strain, 0.26 eV has been taken off its energy there. For a large misfit, larger cells changed the heats by up to 0.2 eV in our three tests, and may change them by more. This state has no moments, and no run started with one on the solute.", "On Ni1 the La would change the volume by +22.3 Å³, ends 1.48 Å off the site, and has 6 B at 2.50 to 2.98 Å and 7 Ni at 2.51 to 2.91 Å.", "No site between the atoms was calculated. Each cell was relaxed again after the La had been pushed 0.3 Å off its place, so that no symmetry could hold it. That gained no more than 0.02 eV. A lower form may still have been missed. Zero-point motion and the entropy of vibrations are left out."]}, "run_times": {"this_property": ["Choice of a supercell: 1 s on 16 vCPUs (AMD EPYC).", "r²SCAN single point (14 atoms, 1,296 k-points): 20 s on 16 vCPUs (AMD EPYC).", "r²SCAN single point, 6 runs: from 20 s (14 atoms, 1,296 k-points) to 7.2 min (84 atoms, 216 k-points) on 16 vCPUs (AMD EPYC), summing to 20 min.", "r²SCAN relaxation in a fixed cell, 6 runs (84 atoms, 3×3×3 k-mesh): from 1.8 min (6 steps) to 3.2 min (12 steps) on 16 vCPUs (AMD EPYC), summing to 14 min.", "Together these used 9.0 vCPU-hours.", "Its runs, timed or not, include those on the perfect crystal, but not any shared ones behind its elements' energies and its competing phases."]}}